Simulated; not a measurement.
{"formula": "BaSi2O5", "space_group": "Pnma", "property": "lattice thermal conductivity", "of": {"temperature_K": 300}, "method": {"name": "the phonons' Boltzmann equation with three-phonon, four-phonon and isotope scattering, and wave-like tunnelling between branches, on forces from r²SCAN", "program": "The DFT code, phono3py 4.13 and FourPhonon 1.3, with our own scripts for the force constants", "known_error": "In our test of r²SCAN near 300 K on 44 crystals that are bonded in three dimensions, it lay typically 13% above single crystals' measured values and 50% above polycrystals', and one in ten was off by a factor of 2."}, "notes": ["The conductivity is a mean over directions, for the perfect lattice as it is at 0 K, whether or not that survives to this temperature.", "The force constants were fitted to the forces in 46 randomly displaced supercells, with Born charges found by perturbation theory with r²SCAN.", "The strongest bonds set the cubic forces' share, which says little of a loosely held atom.", "The carriers' medians are weighted by the heat that each mode carries, and that of the free path needn't be the product of the other two. These medians follow whichever modes still carry the heat, so more scattering can raise them.", "The carriers' speed along a direction is only its part that way, and the figures that name no direction are of the mean.", "Branches are counted from the lowest at each wavevector.", "The phonons' mesh has 135 wavevectors, and a listed mode's share of the heat is that of all its equivalent wavevectors together. The modes nearest Γ also stand for the longer waves that the mesh misses, so their shares, and those of the lowest frequencies, depend on the mesh.", "Tunnelling between branches is in the conductivity, and is left out of the shares of the heat and of the medians. Tunnelling isn't calculated again for any figure in grains, with one isotope or without four-phonon scattering.", "The grains' walls are taken to scatter every phonon.", "Wavevectors q are in the reciprocal axes of the conventional cell.", "The remaining notes are on the crystal's structure and ground state.", "The gap in r²SCAN is typically 20 to 30% too narrow, by our tests."], "structure": {"cell": {"a": 13.557, "b": 7.7, "c": 4.633}, "sites": [["Ba", "4c", 0.0437, 0.25, 0.2152], ["Si", "8d", 0.1834, 0.5481, 0.6378], ["O", "4c", 0.3384, 0.25, 0.0448], ["O", "8d", 0.0865, 0.0375, 0.7619], ["O", "8d", 0.219, 0.0541, 0.3459]], "relaxed_in": "r²SCAN", "starting_structure": "a measured one from the Crystallography Open Database"}, "values": {"conductivity_W_per_m_K": 2.4, "conductivity_by_axis_W_per_m_K": {"a": 1.5, "b": 2.8, "c": 3.0}, "isotopically_pure_conductivity_W_per_m_K": 2.5, "conductivity_in_100_nm_grains_W_per_m_K": 2.1, "lattice_thermal_diffusivity_mm2_per_s": 1.3, "isochoric_heat_capacity_MJ_per_m3_K": 1.82, "heat_carriers": {"median_free_path_nm": 4.1, "median_speed_km_per_s": 2.4, "median_lifetime_ps": 2.3, "percent_of_heat_capacity_that_carries_half_the_heat": 3.4}, "heat_carriers_along_the_best_direction": {"median_speed_km_per_s": 2.1, "median_lifetime_ps": 1.7, "percent_of_heat_capacity_that_carries_half_the_heat": 2.9}, "heat_carriers_along_the_worst_direction": {"median_speed_km_per_s": 2.1, "median_lifetime_ps": 10, "percent_of_heat_capacity_that_carries_half_the_heat": 0.19}, "frequency_below_which_heat_is_carried_cm-1": {"50%": 76, "90%": 474}, "percent_of_heat_by_frequency_cm-1": {"0 to 100": 56, "100 to 200": 9, "200 to 300": 7, "300 to 400": 8, "400 to 500": 11, "500 to 600": 3, "600 to 700": 3, "over 700": 3}, "percent_of_heat_by_branch": {"1": 19, "2": 14, "3": 7, "4": 5, "5": 3, "6": 1, "7 to 96": 51}, "modes_that_carry_the_most_heat": [{"branch": 1, "at": "q = (1/3, 0, 0)", "equivalent_wavevectors": 2, "frequency_cm-1": 23, "speed_km_per_s": 2.6, "lifetime_ps": 75, "percent_of_heat": 5.9}, {"branch": 1, "at": "q = (0, 0, 1/9)", "equivalent_wavevectors": 2, "frequency_cm-1": 23, "speed_km_per_s": 2.8, "lifetime_ps": 44, "percent_of_heat": 3.6}, {"branch": 3, "at": "q = (0, 0, 1/9)", "equivalent_wavevectors": 2, "frequency_cm-1": 36, "speed_km_per_s": 4.2, "lifetime_ps": 17, "percent_of_heat": 3.2}, {"branch": 4, "at": "q = (0, 1/5, 0)", "equivalent_wavevectors": 2, "frequency_cm-1": 51, "speed_km_per_s": 4.8, "lifetime_ps": 10, "percent_of_heat": 2.7}, {"branch": 2, "at": "q = (0, 0, 1/9)", "equivalent_wavevectors": 2, "frequency_cm-1": 25, "speed_km_per_s": 3.0, "lifetime_ps": 23, "percent_of_heat": 2.1}, {"branch": 2, "at": "q = (0, 1/5, 1/9)", "equivalent_wavevectors": 4, "frequency_cm-1": 38, "speed_km_per_s": 2.7, "lifetime_ps": 15, "percent_of_heat": 2.1}, {"branch": 2, "at": "q = (1/3, 1/5, 1/9)", "equivalent_wavevectors": 8, "frequency_cm-1": 45, "speed_km_per_s": 2.4, "lifetime_ps": 10, "percent_of_heat": 2.1}, {"branch": 3, "at": "q = (0, 1/5, 1/9)", "equivalent_wavevectors": 4, "frequency_cm-1": 58, "speed_km_per_s": 3.9, "lifetime_ps": 6.3, "percent_of_heat": 1.8}], "heat_capacity_weighted_anharmonic_linewidth_percent_of_frequency": 2.8, "cubic_forces_at_classical_thermal_displacements_percent_of_harmonic": 14, "four_phonon_percent_of_heat_carrying_phonons_scattering": 13, "tunnelling_percent_of_conductivity": 14}, "ground_state": {"method": "r²SCAN", "program": "dft", "energy_above_hull_meV_per_atom": 0, "magnetic_order": "none"}, "notes_on_the_results": {"notes": ["The conductivity would be 15% higher without four-phonon scattering, and 1% lower in the relaxation-time approximation.", "Our own correction for the longest sound waves, which phono3py's mesh samples poorly, gives 12% of the conductivity.", "A separate calculation of its harmonic spectrum, by frozen waves, found no imaginary mode at its own wavevectors."]}, "run_times": {"this_property": ["Drawing of randomly displaced supercells: 2 s on 4 vCPUs (Intel Xeon).", "r²SCAN single point, 50 runs: from 8 s (96 atoms, 2 k-points) to 1.8 min (160 atoms, 2 k-points) on 16 vCPUs, summing to 22 min.", "r²SCAN DFPT permittivity and Born charges with their ground state (32 atoms, 24 k-points): 30 s on one H100 GPU.", "phono3py and FourPhonon, phonon Boltzmann transport with three-phonon scattering and randomly sampled four-phonon processes, after a fit of force constants to given forces (32 atoms, 135 three-phonon q-points): 5.7 min on 16 vCPUs (AMD EPYC).", "Together these used 7.3 vCPU-hours and 30 s of an H100."]}}